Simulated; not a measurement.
{"formula": "Ba2Rh4Sn3Bi", "space_group": "P-4m2", "property": "relaxed structure and formation energy", "method": {"name": "r²SCAN", "program": "our DFT code", "known_error": "On alloys and other crystals with few anions or none in our tests, it missed measured formation enthalpies by 0.05 eV per atom and volumes by 1.5% on average. Its competing phases and elements may have used any of our builds. Put on one zero, their energies agreed within 0.13 meV per atom in nine of ten, but about one magnetic run in fifty ended in another state."}, "notes": ["A learned potential took the relaxation's first steps, and DFT finished it. No distortion of lower symmetry was looked for, except any that an order of spins or orbitals brings, so the crystal may be unstable against one.", "The values with spin–orbit coupling rest on a further run, with no atom moved and the spins started along c. All the others leave it out. In our tests on six compounds, our DFT code and VASP differed by 0.01 eV per atom on average in the coupling's effect on the formation energy.", "The hull is built from a list of measured and predicted phases of these elements, in the same method. Most of those were relaxed by a learned potential and then loosely by DFT, which in a few left the potential's cell as it was.", "In our tests the cohesive energies of 22 transition metals missed by 0.4 eV per atom on average, and a compound carries its elements' errors in proportion.", "Without spin–orbit coupling, which lowers free atoms of Tl, Pb, Bi and Po, the cohesive energy is too high.", "The states at the Fermi level are averaged over about 0.1 eV.", "A label such as Rh1 counts that element's sites, in the structure's order.", "The formation energy is relative to bcc Ba, fcc Rh, grey Sn and rhombohedral Bi.", "Our list of phases has no other structure of this formula, so none was compared.", "r²SCAN puts grey tin, the reference for Sn, about 0.1 eV per atom too far below white tin, the metal (against the real difference in Mehl et al., arXiv:2010.07168). So a metal's formation energy can be about 0.1 eV too high for each Sn atom, as our fit to measured intermetallics also finds, with a wide scatter. That changes its energy above the hull only where elemental Sn is a competing phase."], "caution": "Some of these results are doubtful; see the notes after them.", "values": {"formation_energy_eV_per_atom": -0.605, "energy_above_hull_meV_per_atom": 76, "cohesive_energy_eV_per_atom": 4.39, "band_gap_eV": 0.0, "states_at_fermi_level_per_eV_per_atom": 0.6, "unenhanced_sommerfeld_coefficient_mJ_per_K2_per_mol_of_atoms": 1.43, "density_g_per_cm3": 8.74, "volume_Å3_per_atom": 23.79, "magnetic_order": "ferromagnetic", "kind_of_order_is_decided_in_this_method": false, "net_moment_μB_per_formula_unit": 0.32, "formation_energy_with_spin_orbit_eV_per_atom": -0.592, "band_gap_with_spin_orbit_eV": 0.0, "states_at_fermi_level_with_spin_orbit_per_eV_per_atom": 0.58, "dimensions_of_bonding": 3, "is_polar": false, "nearest_neighbours_Å": {"Rh–Sn": 2.68, "Rh–Bi": 2.74, "Ba–Rh": 3.5}, "neighbours": {"Ba": "8 Rh (4 at 3.50 and 4 at 3.61 Å), 7 Sn (4 at 3.59, 2 at 3.62 and 1 at 3.85 Å) and 2 Bi at 3.62 Å", "Rh1 and Rh2": "4 Sn at 2.68 Å, 4 Rh at 3.34 Å and 4 Ba at 3.50 Å", "Rh3": "3 Sn (1 at 2.69 and 2 at 2.74 Å), 2 Bi at 2.74 Å and 4 Ba at 3.61 Å", "Sn1": "4 Rh at 2.74 Å, 4 Bi at 3.34 Å and 4 Ba at 3.62 Å [distorted cuboctahedron]", "Sn2": "5 Rh (4 at 2.68 and 1 at 2.69 Å) and 5 Ba (4 at 3.59 and 1 at 3.85 Å)", "Bi": "4 Rh at 2.74 Å, 4 Sn at 3.34 Å and 4 Ba at 3.62 Å [distorted cuboctahedron]"}, "lowest_mixture_of_other_formulas": [{"formula": "BaRh3Sn2", "space_group": "P6/mmm", "share_of_atoms": 0.45, "formation_energy_eV_per_atom": -0.59, "structure_is_from": "Alexandria"}, {"formula": "RhSn", "space_group": "Pnma", "share_of_atoms": 0.25, "formation_energy_eV_per_atom": -0.488, "structure_is_by_analogy": true}, {"formula": "Ba5Bi4", "space_group": "Cmce", "share_of_atoms": 0.225, "formation_energy_eV_per_atom": -1.181, "structure_is_by_analogy": true}, {"formula": "Rh2Sn", "space_group": "Pnma", "share_of_atoms": 0.075, "formation_energy_eV_per_atom": -0.373, "structure_is_from": "the Materials Project"}], "energy_above_that_mixture_meV_per_atom": 76}, "structure": {"cell": {"a": 4.721, "c": 10.674}, "sites": [["Ba", "2g", 0, 0.5, 0.2427], ["Rh", "1a", 0, 0, 0], ["Rh", "1b", 0.5, 0.5, 0], ["Rh", "2g", 0, 0.5, 0.6295], ["Sn", "1c", 0.5, 0.5, 0.5], ["Sn", "2g", 0, 0.5, 0.882], ["Bi", "1d", 0, 0, 0.5]], "relaxed_in": "r²SCAN", "before_relaxation": {"source": "a calculated one from the Alexandria database", "space_group": "P-4m2", "cell": {"a": 4.761, "c": 10.732}, "sites": [["Ba", "2g", 0, 0.5, 0.2425], ["Rh", "1a", 0, 0, 0], ["Rh", "1b", 0.5, 0.5, 0], ["Rh", "2g", 0, 0.5, 0.6293], ["Sn", "1c", 0.5, 0.5, 0.5], ["Sn", "2g", 0, 0.5, 0.8813], ["Bi", "1d", 0, 0, 0.5]]}}, "notes_on_the_results": {"notes": ["The RhSn in the mixture lies 27 meV per atom below a measured form, which is in space group P2_13 (COD 1538742).", "The magnetic order is undecided, since the lowest states are too close to rank with confidence. DFT often gives a metal weak moments that the real one lacks, so this one's may not be real."]}, "run_times": {"relaxation_and_ground_state": ["The learned potential PET-MAD, first guess at the structure, which DFT may not use (10 atoms): 13 s on 4 vCPUs (AMD EPYC).", "Our DFT code, r²SCAN single point, 7 runs: from 18 s (10 atoms, 128 k-points, light settings) to 75 s (20 atoms, 64 k-points, spin-polarised, light settings) on 4 vCPUs (AMD EPYC), summing to 4.6 min.", "Our DFT code, r²SCAN single point, 10 runs (spin-polarised): from 19 s to 51 s (both of those: 20 atoms, 64 k-points, light settings) on 16 vCPUs (AMD EPYC), summing to 5.6 min.", "Our DFT code, r²SCAN relaxation (10 atoms, 192 k-points, spin-polarised, 5 steps): 25 s on 16 vCPUs (AMD EPYC).", "Our DFT code, r²SCAN single point with band energies (10 atoms, 512 k-points, bands at 111 k-points, spin-polarised): 46 s on 16 vCPUs (AMD EPYC).", "Our DFT code, r²SCAN single point with density of states (10 atoms, 72 k-points, 576-point k-mesh for the density of states, spin-polarised): 19 s on 16 vCPUs (AMD EPYC).", "Our DFT code, r²SCAN+SOC single point with density of states (10 atoms, 72 k-points, 576-point k-mesh for the density of states): 26 s on 16 vCPUs (AMD EPYC).", "Together these used 2.3 vCPU-hours."]}}